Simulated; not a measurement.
{"formula": "Ba2TiOF6", "space_group": "Cc", "property": "point defect", "of": {"defect": "interstitial H"}, "method": {"name": "r²SCAN supercell at one k-point, searched from several starting structures in PBEsol, relaxed in VASP, given its energies by single points in our DFT code, corrected for its size, and set against HSE06's band edges", "program": "VASP 6.6.1 for the supercells' structures, with our DFT code for their energies, our DFT code for the band edges and the permittivity, and pydefect 0.10.1 for the correction", "known_error": "This sort of defect wasn't checked systematically, but donors' levels deeper than 0.1 eV were 0.4 eV from measured ones on average, and anion vacancies' 0.6 eV; formation energies were 0.5 eV off for Schottky and Frenkel pairs, nearly all in halides, and a like calculation of neutral oxygen vacancies was 0.8 eV off. All those tests but the oxygen vacancies' had VASP's energies for the supercells, and not our DFT code's. The cells weren't relaxed again in our DFT code, which would usually change the energies only slightly. A capture's relaxation and emission peak are more sensitive to that."}, "notes": ["Charges from +1 to −1 were calculated, in a supercell of 80 atoms whose images lie 11.4 Å apart. There, at one mean-value k-point, away from Γ, VASP relaxed twelve defect structures with PBEsol, and then, with r²SCAN, the best at each charge that the defect held. A relaxation stops, often at its first step in the second functional, once it is predicted to gain under 4 meV more in the first or 8 meV in the second, and that gain is counted. One that runs out of steps may have up to 50 meV left. The size correction (after Kumagai and Oba) uses a static permittivity of 10.6 to 13.0 by axis.", "Only its likeliest places were calculated, so a lower one may have been missed. Only the nearest neighbours are listed, so longer bonds may be left out. In such a compound of Ti, HSE06's gap may be too wide as well as too narrow, and the levels' depths err with it. The edges' error also passes into the formation energies of charged states, and of those with a shallow or localised carrier.", "The remaining notes are on the crystal's structure and ground state.", "In a wide-gap oxide of Ti, V, Nb, Ta, Mo or W, the gap in r²SCAN is typically 0 to 15% below the measured edge of absorption, by our tests."], "values": {"host_band_gap_eV": 5.86, "stable_charges": [1, 0], "further_charges_may_be_stable": true, "transition_levels": [{"charges": "+1/0", "above_valence_band_eV": 4.0, "below_conduction_band_eV": 1.86, "kind": "electron localised at the defect"}], "formation_energy_with_fermi_level_at_valence_band_top_eV": {"+1": -3.46, "0": 0.54, "-1": 7.27}, "formation_energy_with_fermi_level_in_mid_gap_eV": -0.53, "growth_for_these_energies": {"favours_the_defect": "most", "chemical_potentials_from_elements_at_0_K_eV": {"H": -0.71}, "in_equilibrium_with": ["H₂ gas at 1000 K and 1 bar"]}, "unpaired_electrons": {"+1": 0, "0": 1}, "capture_of_a_carrier": {"charge_before": 0, "captures": "hole", "zero_phonon_line_eV": 4.0, "relaxation_energy_eV": 1.29, "mean_phonon_energy_meV": 80, "huang_rhys_factor": 16.2, "classical_barrier_to_nonradiative_capture_eV": 1.42, "emission_peak_if_radiative_eV": 2.71, "emission_width_at_300_K_eV": 0.79}}, "structure": {"cell": {"a": 11.411, "b": 9.306, "c": 7.224, "beta": 126.73}, "sites": [["Ba", "4a", 0, 0.1203, 0], ["Ba", "4a", 0.2027, 0.3265, 0.655], ["Ti", "4a", 0.3767, 0.0063, 0.569], ["O", "4a", 0.3723, 0.0632, 0.7934], ["F", "4a", 0.0018, 0.1456, 0.3719], ["F", "4a", 0.0584, 0.4053, 0.1771], ["F", "4a", 0.1872, 0.0863, 0.8903], ["F", "4a", 0.2814, 0.1823, 0.3906], ["F", "4a", 0.3165, 0.4585, 0.0477], ["F", "4a", 0.4769, 0.1687, 0.209]], "relaxed_in": "r²SCAN", "starting_structure": "a measured one from the Crystallography Open Database"}, "ground_state": {"method": "r²SCAN", "program": "our DFT code", "energy_above_hull_meV_per_atom": 7, "magnetic_order": "none"}, "notes_on_the_results": {"notes": ["Aligned by the mean electrostatic potential, HSE06's valence-band top lies 0.86 eV below r²SCAN's, and its conduction-band bottom 0.58 eV above r²SCAN's, whose gap is 4.42 eV with the supercell's settings. Unless it is said below, a deep level stays put while those edges move, so its depth changes by that edge's shift.", "The formation energies and levels are from single points in our DFT code with r²SCAN, at the same k-point, on the structures that VASP relaxed: the perfect cell's and the defect's at charges of +1, 0 and −1, and also as the trapped electron distorts it. The elements' energies are our DFT code's too, as the chemical potentials are. The structures, the spins, the orbitals that decide which states count and the relaxation that follows a capture are VASP's. So are r²SCAN's own gap and band edges above, and the energy by which the perfect crystal traps a carrier, which therefore compares only roughly with the energies here.", "At the level (+1/0) the electron is localised on a single Ti (one with 4 F and 2 O neighbours). Its energy is taken from the orbital that it fills, in the distorted cell with that orbital empty, since r²SCAN would spread it out, and moves with the conduction-band bottom from r²SCAN to HSE06. It isn't known whether the defect can turn negative, since no starting structure put a second electron into the first one's distortion.", "At a charge of +1, it has 1 O at 1.01 Å. At a charge of 0 the defect has the localised electron. 87% of its orbital is on one Ti. The Ti's 2 bonds to O, of 1.84 to 1.98 Å, lengthen by between 0.01 and 0.17 Å, and its 4 bonds to F, of 1.87 to 1.95 Å, lengthen by 0.06 Å.", "At a charge of 0 the defect can capture a hole from the valence-band top, which frees 4.00 eV. The atoms then move, by 2.4 amu^½ Å in mass-weighted distance, and give 1.29 eV to phonons, so the emission peaks at 2.71 eV. Of that relaxation, 0.51 eV is the correction for the cell's size, mostly for the ions' polarisation beyond it. The motion and its forces are only those within the cell. By the forces that set off that motion, the phonons' mean energy is 80 meV, and so the Huang–Rhys factor is 16. That makes the band 0.76 eV wide at half its height in the cold, and 0.79 eV at 300 K. The two states' parabolas cross 1.4 eV up, which is the classical barrier to capture without light. Any error in HSE06's gap passes into these energies. Stiff modes rule the phonons' mean energy, so the Huang–Rhys factor is a lower bound. The hole is taken from its band's edge, though by this method it first traps itself in this crystal, by 1.62 eV, which would lower the zero-phonon line by as much. In our tests in GaN, this method's emission peaks were 0.15 to 0.9 eV too low.", "By this method an electron also traps itself in the perfect crystal, by 1.29 eV, so no more than the rest of its depth binds it to the defect.", "H₂ is taken as no richer than at 1000 K and 1 bar, and all else is at 0 K. Steam and hydrogen's other gaseous compounds are counted only as solids at 0 K, so in a crystal that hydrogen reduces easily the true formation energy is higher. With the Fermi level less than 3.46 eV above the valence-band top its energy is below zero, so it would form until it had pushed the Fermi level back."]}, "run_times": {"this_property": ["Our DFT code, r²SCAN single point, 6 runs: from 17 s (20 atoms, 32 k-points) to 47 s (81 atoms, 1 k-point, spin-polarised) on 4 vCPUs, summing to 2.8 min.", "Our DFT code, HSE06 single point with band energies (20 atoms, 18 k-points, bands at 2 k-points): 73 s on 16 vCPUs (AMD EPYC).", "Our DFT code, r²SCAN single point with band energies, 2 runs (20 atoms, 60 k-points): 26 s (bands at 14 k-points) and 47 s (bands at 4 k-points) on 4 vCPUs.", "Our DFT code, r²SCAN DFPT Γ-point phonons, permittivity and Born charges with their ground state (20 atoms, 32 k-points, further k-points of its own for the field's response): 53 s on 16 vCPUs (AMD EPYC).", "pydefect, finite-size charge corrections, 20 runs: 2 to 3 s each on 4 vCPUs (AMD EPYC), summing to 43 s.", "Its runs, timed or not, include those on the perfect crystal, and any on an element, but not those behind its hull of competing phases."]}}